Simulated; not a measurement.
{"formula": "BiAlO3", "space_group": "Pmc2_1", "property": "second-order optical susceptibility", "method": {"name": "r²SCAN perturbation theory to third order, for the electrons at low frequency with the ions held", "program": "The DFT code, with our own scripts for the figures over directions", "known_error": "In our tests on 17 crystals with gaps over 1.5 eV in r²SCAN, a main entry was typically 15% from the one measured with infrared light and at worst 3 times it, in NaNO₂, and small entries were far rougher."}, "notes": ["The response has local fields but no excitons, and keeps r²SCAN's own gap, which is about 3.6 eV on its k-mesh, though a mesh can miss the band edges.", "d is half of χ⁽²⁾, in Voigt's notation with x, y and z along a, b and c. Symmetry, and Kleinman's at low frequency, gives the entries that aren't listed, and all change sign in the inverted crystal.", "A powder's d is Kurtz and Perry's root mean square over orientations, which ignores phase matching. The largest d is a size, without its sign.", "Where a cation has a lone pair, as Pb, Bi and Sn can, r²SCAN can greatly overstate the polar distortion, as it did in PbTiO₃ and Sn₂P₂S₆.", "The tests that give the known error had no compound of Bi.", "The values leave out spin–orbit coupling.", "The remaining notes are on the crystal's structure and ground state.", "With spin–orbit coupling a gap in r²SCAN is usually too narrow, so it needn't be nearer the real one than the gap without."], "caution": "The crystal's structure or ground state is in some doubt; see the notes after the results.", "structure": {"cell": {"a": 3.637, "b": 5.593, "c": 5.75}, "sites": [["Bi", "2a", 0, 0.1952, 0], ["Al", "2b", 0.5, 0.2953, 0.4372], ["O", "2a", 0, 0.2381, 0.3819], ["O", "2b", 0.5, 0.0222, 0.6247], ["O", "2b", 0.5, 0.4635, 0.144]], "relaxed_in": "r²SCAN", "starting_structure": "a calculated one from the Alexandria database"}, "values": {"powder_d_pm_per_V": 6.37, "largest_d_with_pump_and_harmonic_polarised_alike_pm_per_V": 10.9, "light_polarised_for_that_d": "at θ = 49° from z and φ = 90° from x", "d_pm_per_V": {"d32": -8.21, "d33": -5.9, "d31": 0.0}, "refractive_indices_for_light_polarised": {"along a": 2.372, "along b": 2.202, "along c": 2.176}, "miller_ratio_pm_per_V": 0.095}, "ground_state": {"method": "r²SCAN", "program": "dft", "energy_above_hull_meV_per_atom": 59, "magnetic_order": "none"}, "notes_on_the_results": {"notes": ["Miller's ratio is the powder's d over the cube of the mean linear susceptibility. The run bounds its own numerical error at 0.03 pm/V in an entry of d.", "The remaining notes are on the crystal's structure and ground state.", "Another structure of this formula, one built by analogy with a form of BiGaO₃, in space group Pcca, lies 13 meV per atom below the crystal.", "Another structure of this formula, a measured one (COD 4002369) in space group R3c, lies 6 meV per atom below the crystal.", "Without spin–orbit coupling, a wide gap in r²SCAN of an oxide of Bi is typically within about 10% of the measured edge of absorption."]}, "run_times": {"this_property": ["r²SCAN DFPT Raman tensors and χ⁽²⁾ with their ground state (10 atoms, 45 k-points, 140-point k-mesh for the density and further k-points of its own for the field's response): 59 s on 16 vCPUs (Intel Xeon)."]}}